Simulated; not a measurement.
{"formula": "KIBr", "space_group": "C2/m", "property": "effective masses", "method": {"name": "r²SCAN+rVV10 without spin–orbit coupling or phonons, as the bare bands' conductivity masses, averaged over each edge's carriers at 300 K", "program": "The DFT code and BoltzTraP2 26.3.1", "known_error": "In our tests against HSE06 with spin–orbit coupling, r²SCAN's mean masses were 8% off for the electrons of 12 semiconductors and 13% off for the holes of nine, which were mostly too light."}, "notes": ["A carrier's mass is the harmonic mean over directions.", "The distance to the next band is the least at one k-point, among the states within 0.1 eV of the edge.", "Spin–orbit coupling on its heavy atoms can change the masses markedly.", "Values are capped at 50 mₑ. A heavier mass is only rough, and the interpolation's noise can make it far too light.", "Coordinates of k are in the reciprocal axes of the conventional cell.", "The remaining notes are on the crystal's structure and ground state.", "The gap of a halide in r²SCAN+rVV10 is typically 25 to 35% too narrow, by our tests.", "With spin–orbit coupling a gap in r²SCAN+rVV10 is usually too narrow, so it needn't be nearer the real one than the gap without."], "values": {"electron_mass_mₑ": 1.1, "electron_masses_by_direction_mₑ": {"at 19° from a": 0.42, "along b": 4.0, "at 19° from the normal to the ab plane": 31}, "electron_density_of_states_mass_mₑ": 2.9, "effective_density_of_conduction_states_at_300_K_per_cm3": 1.3e+20, "conduction_bottom_at": "zone-boundary point k = (1, 0, 0)", "distance_to_the_next_conduction_band_eV": 2.44, "hole_mass_mₑ": 2.1, "hole_masses_by_direction_mₑ": {"along b": 0.73, "at 13° from a": 17, "at 13° from the normal to the ab plane": "over 50"}, "hole_density_of_states_mass_mₑ": 6.2, "effective_density_of_valence_states_at_300_K_per_cm3": 3.9e+20, "valence_top_at": "zone-boundary point k = (1, 0, −0.5)", "distance_to_the_next_valence_band_eV": 0.24}, "structure": {"cell": {"a": 22.899, "b": 4.564, "c": 4.573, "beta": 93.54}, "sites": [["K", "4i", 0.168, 0, 0.2194], ["I", "4i", 0.444, 0, 0.1006], ["Br", "4i", 0.3121, 0, 0.2813]], "relaxed_in": "r²SCAN+rVV10", "starting_structure": "a calculated one from the Alexandria database"}, "ground_state": {"method": "r²SCAN+rVV10", "program": "dft", "energy_above_hull_meV_per_atom": 24, "magnetic_order": "none"}, "notes_on_the_results": {"notes": ["Holes, whose edge lies at the zone-boundary point k = (1, 0, −0.5): 0.73 mₑ along b, 17.2 at 13° from a and 60 at 13° from the normal to the ab plane, with a harmonic mean of 2.08. Their density-of-states mass, with all bands and valleys, is 6.23 mₑ. At the edge's own wavevector, the next band lies 0.50 eV lower. Among the states within 0.1 eV of the edge, that vertical distance falls to about 0.24 eV.", "The remaining notes are on the crystal's structure and ground state.", "The crystal's relaxation began in space group P-1 with 6 atoms in the primitive cell, and ended within 0.03 Å of the higher symmetry of space group C2/m."]}, "run_times": {"this_property": ["r²SCAN+rVV10 single point with band energies, 5 runs (6 atoms, 40 k-points): from 3 s (bands at 122 k-points) to 12 s (bands at 320 k-points) on 16 vCPUs, summing to 41 s.", "r²SCAN+rVV10 single point with band energies (6 atoms, 40 k-points, bands at 1 k-point): 7 s on 4 vCPUs (AMD EPYC).", "BoltzTraP2, band interpolation and Boltzmann transport (6 atoms, 3 bands, 652 irreducible k-points): 11 s on 4 vCPUs (AMD EPYC).", "Together these used 12 vCPU-minutes."]}}